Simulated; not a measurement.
{"formula": "LiSr2YTe4", "space_group": "P2/m", "property": "electric field gradients and quadrupole couplings", "method": {"name": "r²SCAN+rVV10", "program": "dft", "known_error": "In our tests on 74 crystals, 83 quadrupole couplings of various elements lay typically 10% from the measured ones, and within 25% four times in five, though small ones can be far off."}, "notes": ["The gradients are for atoms at rest. Vzz is the tensor's principal value of largest size. A coupling is the size of eQVzz/h, for the isotope's tabulated quadrupole moment Q (Stone, IAEA, INDC(NDS)-0833, 2021). A site's number counts its element's sites in the structure's order.", "Spin–orbit coupling is left out, which can move the gradients at and beside Te. In our tests it moved some heavy elements' by next to nothing, and Bi's in Bi₂Se₃ by over half.", "The remaining notes are on the crystal's structure and ground state.", "Without spin–orbit coupling, a narrow gap in r²SCAN+rVV10 of a compound of Sb, Te, Hg or Tl can be too wide as well as too narrow.", "With spin–orbit coupling a gap in r²SCAN+rVV10 is usually too narrow, so it needn't be nearer the real one than the gap without."], "values": {"sites": {"Li": {"Vzz_1e21_V_per_m2": 0.024, "asymmetry": 0.25, "Vzz_axis": "towards a neighbouring Te", "isotope": "7Li", "quadrupole_coupling_size_MHz": 0.023, "highest_NQR_line_MHz": 0.012}, "Sr1": {"Vzz_1e21_V_per_m2": -1.72, "asymmetry": 0.27, "isotope": "87Sr", "quadrupole_coupling_size_MHz": 12.7, "highest_NQR_line_MHz": 2.11}, "Sr2": {"Vzz_1e21_V_per_m2": 1.3, "asymmetry": 0.62, "isotope": "87Sr", "quadrupole_coupling_size_MHz": 9.62, "highest_NQR_line_MHz": 1.55}, "Y": {"Vzz_1e21_V_per_m2": -3.68, "asymmetry": 0.17}, "Te1": {"Vzz_1e21_V_per_m2": -8.34, "asymmetry": 0.23}, "Te2": {"Vzz_1e21_V_per_m2": 4.91, "asymmetry": 0.38}}}, "structure": {"cell": {"a": 7.812, "b": 4.53, "c": 7.806, "beta": 108.91}, "sites": [["Li", "1a", 0, 0, 0], ["Sr", "1e", 0.5, 0.5, 0], ["Sr", "1g", 0.5, 0, 0.5], ["Y", "1f", 0, 0.5, 0.5], ["Te", "2m", 0.227, 0, 0.7438], ["Te", "2n", 0.2282, 0.5, 0.2461]], "relaxed_in": "r²SCAN+rVV10", "starting_structure": "a calculated one from the Alexandria database"}, "ground_state": {"method": "r²SCAN+rVV10", "program": "dft", "energy_above_hull_meV_per_atom": 47, "magnetic_order": "none"}, "run_times": {"this_property": ["r²SCAN+rVV10 single point with electric field gradients (8 atoms, 128 k-points): 28 s on 4 vCPUs (Intel Xeon)."]}}